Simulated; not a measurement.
{"formula": "Ba3WO6", "space_group": "P-1", "property": "infrared spectrum", "method": {"name": "r²SCAN, from the harmonic vibrations at Γ and the Born charges", "program": "dft", "known_error": "In our tests of r²SCAN on 200 measured infrared and Raman lines of 41 crystals, half of the frequencies were within 1.6% and nine in ten within 7%, soft ones worst, but no intensity was compared with a measurement."}, "notes": ["By symmetry, the optical modes are 30Ag, seen in Raman spectra alone; and 27Au, seen in infrared spectra alone.", "Only a few kinds of bond are examined in naming a mode's motion, so it may also stretch others.", "The lines are at their harmonic, transverse frequencies. Stability away from Γ wasn't calculated. Intensities are areas, averaged over directions and for a mole of the formula as it's written. A relative one has the largest as 100, and is null where symmetry forbids the line. Only the main shares of the kinetic energy are given.", "The values leave out spin–orbit coupling.", "The remaining notes are on the crystal's structure and ground state.", "In a wide-gap oxide of Ti, V, Nb, Ta, Mo or W, the gap in r²SCAN is typically 0 to 15% below the measured edge of absorption, by our tests."], "caution": "Some of these results are doubtful; see the notes after them.", "structure": {"cell": {"a": 6.063, "b": 6.541, "c": 8.785, "alpha": 86.46, "beta": 90.06, "gamma": 89.73}, "sites": [["Ba", "2i", 0.2462, 0.2945, 0.2423], ["Ba", "2i", 0.2461, 0.7775, 0.4989], ["Ba", "2i", 0.2488, 0.8219, 0.0348], ["W", "2i", 0.2542, 0.2224, 0.7358], ["O", "2i", 0.0043, 0.0321, 0.729], ["O", "2i", 0.0692, 0.4481, 0.686], ["O", "2i", 0.1975, 0.2331, 0.9531], ["O", "2i", 0.3076, 0.1777, 0.5255], ["O", "2i", 0.4428, 0.9771, 0.7911], ["O", "2i", 0.4831, 0.6198, 0.257]], "relaxed_in": "r²SCAN", "starting_structure": "a calculated one from the Alexandria database"}, "values": {"infrared_active_lines": 27, "strongest_line_cm-1": 295, "its_intensity_km_per_mol": 1499, "total_intensity_km_per_mol": 10718, "highest_polar_longitudinal_frequency_cm-1": 797, "lines": [{"frequency_cm-1": 53, "symmetry": "Ag", "relative_intensity": null, "raman_active": true, "kinetic_energy": "Ba 67%, W 21%"}, {"frequency_cm-1": 63, "symmetry": "Au", "relative_intensity": 0, "raman_active": false, "kinetic_energy": "Ba 76%, O 23%"}, {"frequency_cm-1": 66, "symmetry": "Ag", "relative_intensity": null, "raman_active": true, "kinetic_energy": "Ba 67%, W 20%"}, {"frequency_cm-1": 71, "symmetry": "Ag", "relative_intensity": null, "raman_active": true, "kinetic_energy": "Ba 90%"}, {"frequency_cm-1": 79, "symmetry": "Ag", "relative_intensity": null, "raman_active": true, "kinetic_energy": "Ba 67%, W 21%"}, {"frequency_cm-1": 80, "symmetry": "Au", "relative_intensity": 0, "raman_active": false, "kinetic_energy": "Ba 93%"}, {"frequency_cm-1": 82, "symmetry": "Ag", "relative_intensity": null, "raman_active": true, "kinetic_energy": "Ba 70%, W 22%"}, {"frequency_cm-1": 89, "symmetry": "Ag", "relative_intensity": null, "raman_active": true, "kinetic_energy": "Ba 57%, W 26%, O 17%"}, {"frequency_cm-1": 92, "symmetry": "Au", "relative_intensity": 0, "raman_active": false, "kinetic_energy": "Ba 59%, O 41%"}, {"frequency_cm-1": 95, "symmetry": "Ag", "relative_intensity": null, "raman_active": true, "kinetic_energy": "Ba 61%, O 32%"}, {"frequency_cm-1": 99, "symmetry": "Ag", "relative_intensity": null, "raman_active": true, "kinetic_energy": "Ba 63%, O 27%"}, {"frequency_cm-1": 101, "symmetry": "Au", "relative_intensity": 9, "raman_active": false, "kinetic_energy": "Ba 74%, W 16%"}, {"frequency_cm-1": 104, "symmetry": "Au", "relative_intensity": 4, "raman_active": false, "kinetic_energy": "Ba 75%, O 18%"}, {"frequency_cm-1": 112, "symmetry": "Ag", "relative_intensity": null, "raman_active": true, "kinetic_energy": "Ba 94%"}, {"frequency_cm-1": 113, "symmetry": "Au", "relative_intensity": 1, "raman_active": false, "kinetic_energy": "Ba 84%"}, {"frequency_cm-1": 115, "symmetry": "Ag", "relative_intensity": null, "raman_active": true, "kinetic_energy": "Ba 64%, O 36%"}, {"frequency_cm-1": 117, "symmetry": "Au", "relative_intensity": 34, "raman_active": false, "kinetic_energy": "Ba 40%, O 36%, W 24%"}, {"frequency_cm-1": 121, "symmetry": "Au", "relative_intensity": 34, "raman_active": false, "kinetic_energy": "Ba 38%, O 38%, W 24%"}, {"frequency_cm-1": 125, "symmetry": "Ag", "relative_intensity": null, "raman_active": true, "kinetic_energy": "O 73%, Ba 26%", "motion": "turns WO₆ groups"}, {"frequency_cm-1": 131, "symmetry": "Au", "relative_intensity": 6, "raman_active": false, "kinetic_energy": "Ba 56%, O 42%"}, {"frequency_cm-1": 137, "symmetry": "Ag", "relative_intensity": null, "raman_active": true, "kinetic_energy": "Ba 50%, O 27%, W 23%"}, {"frequency_cm-1": 143, "symmetry": "Ag", "relative_intensity": null, "raman_active": true, "kinetic_energy": "Ba 39%, W 35%, O 26%"}, {"frequency_cm-1": 144, "symmetry": "Au", "relative_intensity": 22, "raman_active": false, "kinetic_energy": "Ba 70%, O 19%"}, {"frequency_cm-1": 149, "symmetry": "Ag", "relative_intensity": null, "raman_active": true, "kinetic_energy": "Ba 49%, O 43%"}, {"frequency_cm-1": 168, "symmetry": "Au", "relative_intensity": 4, "raman_active": false, "kinetic_energy": "O 90%", "motion": "turns WO₆ groups"}, {"frequency_cm-1": 181, "symmetry": "Au", "relative_intensity": 10, "raman_active": false, "kinetic_energy": "O 69%, Ba 25%"}, {"frequency_cm-1": 189, "symmetry": "Ag", "relative_intensity": null, "raman_active": true, "kinetic_energy": "O 78%", "motion": "turns WO₆ groups"}, {"frequency_cm-1": 209, "symmetry": "Au", "relative_intensity": 1, "raman_active": false, "kinetic_energy": "O 86%", "motion": "bends WO₆ groups"}, {"frequency_cm-1": 210, "symmetry": "Ag", "relative_intensity": null, "raman_active": true, "kinetic_energy": "O 91%", "motion": "bends WO₆ groups"}, {"frequency_cm-1": 232, "symmetry": "Au", "relative_intensity": 0, "raman_active": false, "kinetic_energy": "O 96%", "motion": "bends WO₆ groups"}, {"frequency_cm-1": 238, "symmetry": "Ag", "relative_intensity": null, "raman_active": true, "kinetic_energy": "O 90%", "motion": "bends WO₆ groups"}, {"frequency_cm-1": 255, "symmetry": "Ag", "relative_intensity": null, "raman_active": true, "kinetic_energy": "O 95%", "motion": "bends WO₆ groups"}, {"frequency_cm-1": 263, "symmetry": "Au", "relative_intensity": 2, "raman_active": false, "kinetic_energy": "O 95%", "motion": "bends WO₆ groups"}, {"frequency_cm-1": 272, "symmetry": "Au", "relative_intensity": 97, "raman_active": false, "kinetic_energy": "O 56%, W 41%", "motion": "bends WO₆ groups"}, {"frequency_cm-1": 295, "symmetry": "Au", "relative_intensity": 100, "raman_active": false, "kinetic_energy": "O 62%, W 36%", "motion": "bends WO₆ groups"}, {"frequency_cm-1": 307, "symmetry": "Ag", "relative_intensity": null, "raman_active": true, "kinetic_energy": "O 66%, W 28%", "motion": "bends WO₆ groups"}, {"frequency_cm-1": 309, "symmetry": "Au", "relative_intensity": 87, "raman_active": false, "kinetic_energy": "O 73%, W 25%", "motion": "bends WO₆ groups"}, {"frequency_cm-1": 329, "symmetry": "Ag", "relative_intensity": null, "raman_active": true, "kinetic_energy": "O 76%, W 20%", "motion": "bends WO₆ groups"}, {"frequency_cm-1": 386, "symmetry": "Ag", "relative_intensity": null, "raman_active": true, "kinetic_energy": "O 90%", "motion": "bends WO₆ groups"}, {"frequency_cm-1": 393, "symmetry": "Au", "relative_intensity": 0, "raman_active": false, "kinetic_energy": "O 100%", "motion": "bends WO₆ groups"}, {"frequency_cm-1": 403, "symmetry": "Ag", "relative_intensity": null, "raman_active": true, "kinetic_energy": "O 99%", "motion": "bends WO₆ groups"}, {"frequency_cm-1": 406, "symmetry": "Au", "relative_intensity": 6, "raman_active": false, "kinetic_energy": "O 99%", "motion": "bends WO₆ groups"}, {"frequency_cm-1": 411, "symmetry": "Ag", "relative_intensity": null, "raman_active": true, "kinetic_energy": "O 99%", "motion": "bends WO₆ groups"}, {"frequency_cm-1": 431, "symmetry": "Ag", "relative_intensity": null, "raman_active": true, "kinetic_energy": "O 96%", "motion": "bends WO₆ groups"}, {"frequency_cm-1": 439, "symmetry": "Au", "relative_intensity": 4, "raman_active": false, "kinetic_energy": "O 99%", "motion": "bends WO₆ groups"}, {"frequency_cm-1": 474, "symmetry": "Ag", "relative_intensity": null, "raman_active": true, "kinetic_energy": "O 100%", "motion": "stretches W–O antisymmetrically"}, {"frequency_cm-1": 483, "symmetry": "Au", "relative_intensity": 49, "raman_active": false, "kinetic_energy": "O 99%", "motion": "stretches W–O antisymmetrically"}, {"frequency_cm-1": 498, "symmetry": "Ag", "relative_intensity": null, "raman_active": true, "kinetic_energy": "O 98%", "motion": "stretches W–O antisymmetrically"}, {"frequency_cm-1": 509, "symmetry": "Au", "relative_intensity": 93, "raman_active": false, "kinetic_energy": "O 97%", "motion": "stretches W–O antisymmetrically"}, {"frequency_cm-1": 525, "symmetry": "Au", "relative_intensity": 90, "raman_active": false, "kinetic_energy": "O 98%", "motion": "stretches W–O antisymmetrically"}, {"frequency_cm-1": 539, "symmetry": "Ag", "relative_intensity": null, "raman_active": true, "kinetic_energy": "O 93%", "motion": "stretches W–O antisymmetrically"}, {"frequency_cm-1": 574, "symmetry": "Ag", "relative_intensity": null, "raman_active": true, "kinetic_energy": "O 97%", "motion": "stretches W–O antisymmetrically"}, {"frequency_cm-1": 590, "symmetry": "Au", "relative_intensity": 48, "raman_active": false, "kinetic_energy": "O 97%", "motion": "stretches W–O antisymmetrically"}, {"frequency_cm-1": 603, "symmetry": "Ag", "relative_intensity": null, "raman_active": true, "kinetic_energy": "O 95%", "motion": "stretches W–O antisymmetrically"}, {"frequency_cm-1": 650, "symmetry": "Au", "relative_intensity": 8, "raman_active": false, "kinetic_energy": "O 99%", "motion": "stretches W–O antisymmetrically"}, {"frequency_cm-1": 791, "symmetry": "Au", "relative_intensity": 4, "raman_active": false, "kinetic_energy": "O 100%", "motion": "stretches W–O symmetrically"}, {"frequency_cm-1": 796, "symmetry": "Ag", "relative_intensity": null, "raman_active": true, "kinetic_energy": "O 100%", "motion": "stretches W–O symmetrically"}]}, "ground_state": {"method": "r²SCAN", "program": "dft", "energy_above_hull_meV_per_atom": 37, "magnetic_order": "none"}, "notes_on_the_results": {"notes": ["The second strongest line, at 272 cm⁻¹, is 97% as strong as the strongest, so a small error could make them change places.", "The Born charges, as means over directions and each element's atoms, are 2.87 for Ba, 7.21 for W and −2.63 for O. A line's dipole needn't follow from the mean Born charges, since their principal values run from 1.87 to 3.68 for Ba and from −4.64 to −1.41 for O.", "The remaining notes are on the crystal's structure and ground state.", "The crystal lies 37 meV per atom above another structure of this formula, one built by analogy with a form of Sr₃WO₆, in space group P1."]}, "run_times": {"this_property": ["r²SCAN DFPT Γ-point phonons, permittivity and Born charges with their ground state (20 atoms, 32 k-points, further k-points of its own for the field's response): 74 s on 16 vCPUs (Intel Xeon)."]}}